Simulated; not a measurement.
{"formula": "C14H17N3", "space_group": "P-1", "property": "refractive index and optical absorption", "method": {"name": "r²SCAN+rVV10 by independent particles, moved to HSE06's gap, without excitons, local fields, phonons or spin–orbit coupling", "program": "dft", "known_error": "In our tests on three crystals of molecules or rare-gas atoms the refractive index was 6 to 9% too high, partly because their relaxed cells are denser than the measured ones."}, "notes": ["Local fields, which are strong in a molecule or a molecular ion, would lower the index most along its bonds, and can halve the birefringence.", "The onsets rest on HSE06's gap, which is too narrow in such crystals, and leave out excitons, which lower a real edge and so take back much of that error, or reverse it. In our two tests, that gap lay 0.3 and 0.4 eV above the measured edge of absorption.", "Coordinates of k are in the reciprocal axes of the conventional cell.", "The remaining notes are on the crystal's structure and ground state.", "In a crystal of molecules, the gap in r²SCAN+rVV10 was typically 35 to 45% narrower than by G₀W₀ in our tests."], "structure": {"cell": {"a": 7.443, "b": 8.746, "c": 9.918, "alpha": 79.48, "beta": 84.41, "gamma": 80.1}, "sites": [["C", "2i", 0.0457, 0.2709, 0.4866], ["C", "2i", 0.0487, 0.86, 0.7238], ["C", "2i", 0.1024, 0.924, 0.8407], ["C", "2i", 0.1192, 0.7911, 0.4965], ["C", "2i", 0.1601, 0.2635, 0.37], ["C", "2i", 0.1616, 0.857, 0.6064], ["C", "2i", 0.1952, 0.3357, 0.03], ["C", "2i", 0.1961, 0.7301, 0.2622], ["C", "2i", 0.2355, 0.1906, 0.1397], ["C", "2i", 0.2378, 0.7903, 0.3747], ["C", "2i", 0.2831, 0.4648, 0.7897], ["C", "2i", 0.316, 0.3181, 0.899], ["C", "2i", 0.3372, 0.3243, 0.355], ["C", "2i", 0.396, 0.8605, 0.3595], ["H", "2i", 0.0089, 0.0295, 0.8608], ["H", "2i", 0.0881, 0.3221, 0.5675], ["H", "2i", 0.0519, 0.3534, 0.0067], ["H", "2i", 0.1059, 0.8375, 0.9355], ["H", "2i", 0.1404, 0.4892, 0.7636], ["H", "2i", 0.2156, 0.4403, 0.0687], ["H", "2i", 0.2376, 0.9568, 0.8142], ["H", "2i", 0.2207, 0.0846, 0.1014], ["H", "2i", 0.2839, 0.9101, 0.5999], ["H", "2i", 0.2893, 0.2163, 0.8586], ["H", "2i", 0.3128, 0.5679, 0.8263], ["H", "2i", 0.3475, 0.381, 0.4422], ["H", "2i", 0.3495, 0.4096, 0.2609], ["H", "2i", 0.3755, 0.174, 0.1692], ["H", "2i", 0.3694, 0.4517, 0.6955], ["H", "2i", 0.4513, 0.2274, 0.3537], ["H", "2i", 0.4603, 0.2936, 0.9221], ["N", "2i", 0.1132, 0.1977, 0.2655], ["N", "2i", 0.16, 0.6826, 0.1675], ["N", "2i", 0.4744, 0.0791, 0.6521]], "relaxed_in": "r²SCAN+rVV10", "starting_structure": "a measured one from the Crystallography Open Database"}, "values": {"refractive_index_at_long_wavelengths": 1.76, "electronic_permittivity": 3.11, "refractive_index_at_589_nm": 1.84, "refractive_index_at_589_nm_by_polarisation": {"at 41° from b": 1.52, "at 39° from a": 1.85, "at 35° from c": 2.1}, "birefringence_at_long_wavelengths": 0.439, "birefringence_at_589_nm": 0.577, "abbe_number": 11, "onset_of_direct_absorption_at_1_per_μm_eV": 3.52, "onset_above_band_gap_eV": 0.03, "onset_of_direct_absorption_at_10_per_μm_eV": 3.56, "direct_absorption_at_589_nm_per_μm": 0, "efficiency_of_an_ideal_solar_cell_0.5_μm_thick_by_direct_absorption_percent": 1.2}, "ground_state": {"method": "r²SCAN+rVV10", "program": "dft", "energy_above_hull_meV_per_atom": 166, "magnetic_order": "none"}, "notes_on_the_results": {"notes": ["Every transition is moved up by 0.64 eV, which makes the least direct gap 3.48 eV, as in HSE06. That is also its band gap.", "The transition across r²SCAN+rVV10's least direct gap, at the zone-boundary point k = (0, 0, 0.5), is forbidden or nearly so: its Kane energy 2|p|²/m is under 0.01 eV. The first transition at that point whose mean Kane energy is 1 eV or more lies 0.08 eV higher. But absorption is strong just above that gap, so the transition across the least direct gap doesn't describe the edge.", "Some polarisation reaches 1 per μm at 3.50 eV, and at 3.68 eV all of them do, a spread of 0.17 eV. The first polarisation lies at 38° from c and the last at 31° from b, 88° apart.", "Up to 10 eV, the mean ε₂, smoothed by 0.1 eV, has 7 peaks, of which the lowest in energy and the most prominent are 6.7 at 3.7 eV, 4.3 at 6.0 eV, 1.3 at 7.0 eV and 1.9 at 8.1 eV."]}, "run_times": {"this_property": ["HSE06 single point with band energies (68 atoms, 18 k-points, bands at 6 k-points): 49 s on 32 vCPUs (Intel Xeon).", "r²SCAN+rVV10 single point with independent-particle optics (68 atoms, 36 k-points, 245 bands, k·p interpolation between the k-points): 76 s on 16 vCPUs (Intel Xeon).", "r²SCAN+rVV10 single point with independent-particle optics (68 atoms, 36 k-points, 1 k-point for the optics, 93 empty bands): 24 s on 16 vCPUs (AMD EPYC).", "Together these used 53 vCPU-minutes."]}}